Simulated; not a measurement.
{"formula": "Al6Ge5", "space_group": "R-3c", "property": "shifts of the vibrations at Γ with pressure", "method": {"name": "harmonic modes at Γ, from force constants by perturbation theory in r²SCAN, in cells with 2% less and more volume, with the shape and atoms relaxed", "program": "The DFT code, with our own scripts for the modes and their slopes", "known_error": "In our tests on 14 insulators without moments, half of 62 measured slopes, all under 10 cm⁻¹ per GPa, were met within 0.4, and nine in ten within 1.1."}, "notes": ["A Grüneisen parameter is −d ln ν/d ln V, and a slope is that times the frequency over the bulk modulus, both at zero pressure and 0 K.", "In our tests, two codes' Grüneisen parameters differed by up to 0.15 for lines above 170 cm⁻¹, and mostly by up to 0.4 for those from 90 to 150, and none under 90 was compared. For a line near 90 cm⁻¹ that pressure softens fast, they were −5.9 and −4.4.", "Polar modes are taken at their transverse frequencies."], "values": {"highest_mode_slope_cm-1_per_GPa": 6.8, "highest_mode_gruneisen_parameter": 1.45, "least_gruneisen_parameter_of_modes_from_50_cm-1": -1.2, "modes": [{"frequency_cm-1": 56, "symmetry": "A2u", "allowed_in": "infrared", "gruneisen_parameter": -1.1, "slope_cm-1_per_GPa": -0.8, "kinetic_energy_and_motion": "Ge 65%, Al 35%"}, {"frequency_cm-1": 77, "symmetry": "A2g", "allowed_in": "neither Raman nor infrared", "gruneisen_parameter": 0.4, "slope_cm-1_per_GPa": 0.4, "kinetic_energy_and_motion": "Ge 74%, Al 26%"}, {"frequency_cm-1": 80, "symmetry": "Eu", "allowed_in": "infrared", "gruneisen_parameter": -1.1, "slope_cm-1_per_GPa": -1.2, "kinetic_energy_and_motion": "Ge 70%, Al 30%"}, {"frequency_cm-1": 84, "symmetry": "A2u", "allowed_in": "infrared", "gruneisen_parameter": -1.2, "slope_cm-1_per_GPa": -1.4, "kinetic_energy_and_motion": "Ge 73%, Al 27%"}, {"frequency_cm-1": 84, "symmetry": "Eg", "allowed_in": "Raman", "gruneisen_parameter": -0.3, "slope_cm-1_per_GPa": -0.3, "kinetic_energy_and_motion": "Ge 73%, Al 27%"}, {"frequency_cm-1": 89, "symmetry": "A1u", "allowed_in": "neither Raman nor infrared", "gruneisen_parameter": -0.9, "slope_cm-1_per_GPa": -1.1, "kinetic_energy_and_motion": "Ge 60%, Al 40%"}, {"frequency_cm-1": 92, "symmetry": "Eu", "allowed_in": "infrared", "gruneisen_parameter": 0.5, "slope_cm-1_per_GPa": 0.6, "kinetic_energy_and_motion": "Ge 60%, Al 40%"}, {"frequency_cm-1": 96, "symmetry": "Eg", "allowed_in": "Raman", "gruneisen_parameter": 0.2, "slope_cm-1_per_GPa": 0.3, "kinetic_energy_and_motion": "Ge 78%, Al 22%"}, {"frequency_cm-1": 106, "symmetry": "A1g", "allowed_in": "Raman", "gruneisen_parameter": 0.2, "slope_cm-1_per_GPa": 0.2, "kinetic_energy_and_motion": "Ge 84%, Al 16%"}, {"frequency_cm-1": 113, "symmetry": "Eu", "allowed_in": "infrared", "gruneisen_parameter": 0.5, "slope_cm-1_per_GPa": 0.8, "kinetic_energy_and_motion": "Ge 68%, Al 32%"}, {"frequency_cm-1": 116, "symmetry": "A2g", "allowed_in": "neither Raman nor infrared", "gruneisen_parameter": 0.4, "slope_cm-1_per_GPa": 0.7, "kinetic_energy_and_motion": "Ge 77%, Al 23%"}, {"frequency_cm-1": 132, "symmetry": "Eg", "allowed_in": "Raman", "gruneisen_parameter": 0.7, "slope_cm-1_per_GPa": 1.3, "kinetic_energy_and_motion": "Ge 77%, Al 23%"}, {"frequency_cm-1": 139, "symmetry": "A2g", "allowed_in": "neither Raman nor infrared", "gruneisen_parameter": 1.2, "slope_cm-1_per_GPa": 2.3, "kinetic_energy_and_motion": "Ge 73%, Al 27%"}, {"frequency_cm-1": 149, "symmetry": "Eg", "allowed_in": "Raman", "gruneisen_parameter": 1.1, "slope_cm-1_per_GPa": 2.3, "kinetic_energy_and_motion": "Ge 67%, Al 33%"}, {"frequency_cm-1": 150, "symmetry": "Eu", "allowed_in": "infrared", "gruneisen_parameter": 1.4, "slope_cm-1_per_GPa": 2.9, "kinetic_energy_and_motion": "Ge 50%, Al 50%"}, {"frequency_cm-1": 177, "symmetry": "Eg", "allowed_in": "Raman", "gruneisen_parameter": 1.36, "slope_cm-1_per_GPa": 3.3, "kinetic_energy_and_motion": "Ge 88%"}, {"frequency_cm-1": 189, "symmetry": "A1g", "allowed_in": "Raman", "gruneisen_parameter": 1.73, "slope_cm-1_per_GPa": 4.5, "kinetic_energy_and_motion": "Al 95%; stretches Al–Ge"}, {"frequency_cm-1": 195, "symmetry": "Eg", "allowed_in": "Raman", "gruneisen_parameter": 1.47, "slope_cm-1_per_GPa": 3.9, "kinetic_energy_and_motion": "Al 89%; stretches Al–Ge"}, {"frequency_cm-1": 198, "symmetry": "A1u", "allowed_in": "neither Raman nor infrared", "gruneisen_parameter": 0.95, "slope_cm-1_per_GPa": 2.5, "kinetic_energy_and_motion": "Ge 58%, Al 42%"}, {"frequency_cm-1": 213, "symmetry": "A1g", "allowed_in": "Raman", "gruneisen_parameter": 1.1, "slope_cm-1_per_GPa": 3.2, "kinetic_energy_and_motion": "Ge 95%; stretches Ge–Ge"}, {"frequency_cm-1": 215, "symmetry": "Eg", "allowed_in": "Raman", "gruneisen_parameter": 1.72, "slope_cm-1_per_GPa": 5.0, "kinetic_energy_and_motion": "Al 65%, Ge 35%; stretches Al–Ge"}, {"frequency_cm-1": 220, "symmetry": "Eu", "allowed_in": "infrared", "gruneisen_parameter": 1.61, "slope_cm-1_per_GPa": 4.8, "kinetic_energy_and_motion": "Al 64%, Ge 36%"}, {"frequency_cm-1": 223, "symmetry": "A2g", "allowed_in": "neither Raman nor infrared", "gruneisen_parameter": 1.81, "slope_cm-1_per_GPa": 5.5, "kinetic_energy_and_motion": "Al 54%, Ge 46%; stretches Al–Ge"}, {"frequency_cm-1": 225, "symmetry": "A2u", "allowed_in": "infrared", "gruneisen_parameter": 1.72, "slope_cm-1_per_GPa": 5.2, "kinetic_energy_and_motion": "Al 65%, Ge 35%; stretches Al–Ge"}, {"frequency_cm-1": 226, "symmetry": "A1u", "allowed_in": "neither Raman nor infrared", "gruneisen_parameter": 1.48, "slope_cm-1_per_GPa": 4.5, "kinetic_energy_and_motion": "Ge 69%, Al 31%; stretches Ge–Ge and Al–Ge"}, {"frequency_cm-1": 234, "symmetry": "Eu", "allowed_in": "infrared", "gruneisen_parameter": 1.64, "slope_cm-1_per_GPa": 5.2, "kinetic_energy_and_motion": "Ge 51%, Al 49%"}, {"frequency_cm-1": 248, "symmetry": "A1u", "allowed_in": "neither Raman nor infrared", "gruneisen_parameter": 1.43, "slope_cm-1_per_GPa": 4.8, "kinetic_energy_and_motion": "Al 92%; stretches Al–Ge"}, {"frequency_cm-1": 253, "symmetry": "A2u", "allowed_in": "infrared", "gruneisen_parameter": 1.48, "slope_cm-1_per_GPa": 5.1, "kinetic_energy_and_motion": "Al 63%, Ge 37%; stretches Al–Ge"}, {"frequency_cm-1": 255, "symmetry": "Eu", "allowed_in": "infrared", "gruneisen_parameter": 1.29, "slope_cm-1_per_GPa": 4.5, "kinetic_energy_and_motion": "Al 79%, Ge 21%; stretches Al–Ge"}, {"frequency_cm-1": 277, "symmetry": "Eu", "allowed_in": "infrared", "gruneisen_parameter": 1.32, "slope_cm-1_per_GPa": 5.0, "kinetic_energy_and_motion": "Al 75%, Ge 25%; stretches Al–Ge"}, {"frequency_cm-1": 302, "symmetry": "A2g", "allowed_in": "neither Raman nor infrared", "gruneisen_parameter": 1.82, "slope_cm-1_per_GPa": 7.4, "kinetic_energy_and_motion": "Al 77%, Ge 23%; stretches Al–Ge"}, {"frequency_cm-1": 303, "symmetry": "A1g", "allowed_in": "Raman", "gruneisen_parameter": 1.56, "slope_cm-1_per_GPa": 6.4, "kinetic_energy_and_motion": "Al 89%; stretches Al–Ge"}, {"frequency_cm-1": 308, "symmetry": "Eg", "allowed_in": "Raman", "gruneisen_parameter": 1.5, "slope_cm-1_per_GPa": 6.2, "kinetic_energy_and_motion": "Al 86%; stretches Al–Ge"}, {"frequency_cm-1": 311, "symmetry": "A2u", "allowed_in": "infrared", "gruneisen_parameter": 1.7, "slope_cm-1_per_GPa": 7.2, "kinetic_energy_and_motion": "Al 79%, Ge 21%; stretches Al–Ge"}, {"frequency_cm-1": 321, "symmetry": "A1u", "allowed_in": "neither Raman nor infrared", "gruneisen_parameter": 1.54, "slope_cm-1_per_GPa": 6.7, "kinetic_energy_and_motion": "Al 95%; stretches Al–Ge"}, {"frequency_cm-1": 328, "symmetry": "Eg", "allowed_in": "Raman", "gruneisen_parameter": 1.36, "slope_cm-1_per_GPa": 6.0, "kinetic_energy_and_motion": "Al 92%; stretches Al–Ge"}, {"frequency_cm-1": 335, "symmetry": "Eu", "allowed_in": "infrared", "gruneisen_parameter": 1.49, "slope_cm-1_per_GPa": 6.8, "kinetic_energy_and_motion": "Al 75%, Ge 25%; stretches Al–Ge"}, {"frequency_cm-1": 338, "symmetry": "Eg", "allowed_in": "Raman", "gruneisen_parameter": 1.39, "slope_cm-1_per_GPa": 6.4, "kinetic_energy_and_motion": "Al 76%, Ge 24%; stretches Al–Ge"}, {"frequency_cm-1": 340, "symmetry": "A2g", "allowed_in": "neither Raman nor infrared", "gruneisen_parameter": 1.15, "slope_cm-1_per_GPa": 5.3, "kinetic_energy_and_motion": "Al 93%; stretches Al–Ge"}, {"frequency_cm-1": 342, "symmetry": "A1g", "allowed_in": "Raman", "gruneisen_parameter": 1.21, "slope_cm-1_per_GPa": 5.6, "kinetic_energy_and_motion": "Al 96%"}, {"frequency_cm-1": 343, "symmetry": "Eu", "allowed_in": "infrared", "gruneisen_parameter": 1.62, "slope_cm-1_per_GPa": 7.5, "kinetic_energy_and_motion": "Al 74%, Ge 26%; stretches Al–Ge"}, {"frequency_cm-1": 345, "symmetry": "Eg", "allowed_in": "Raman", "gruneisen_parameter": 1.45, "slope_cm-1_per_GPa": 6.8, "kinetic_energy_and_motion": "Al 75%, Ge 25%; stretches Al–Ge"}], "bulk_modulus_GPa": 74, "percent_change_of_axes_for_1_percent_of_volume": {"a": 0.35, "c": 0.29}}, "structure": {"cell": {"a": 11.456, "c": 11.665}, "sites": [["Al", "36f", 0.0763, 0.2388, 0.4091], ["Ge", "12c", 0, 0, 0.1435], ["Ge", "18e", 0.3498, 0, 0.25]], "relaxed_in": "r²SCAN", "starting_structure": "a calculated one from the Materials Project"}, "ground_state": {"method": "r²SCAN", "program": "dft", "energy_above_hull_meV_per_atom": 47, "magnetic_order": "none"}, "notes_on_the_results": {"notes": ["A separate calculation of its harmonic spectrum, by frozen waves, found no imaginary mode at its own wavevectors.", "The remaining notes are on the crystal's structure and ground state.", "At its size, the gap in r²SCAN is typically 20 to 40% too narrow, by our tests, and can be under half the real one."]}, "run_times": {"this_property": ["r²SCAN relaxation in a fixed cell, 5 runs (22 atoms, 100 k-points): from 7 s (2 steps) to 18 s (3 steps) on 16 vCPUs (AMD EPYC), summing to 68 s.", "r²SCAN DFPT Γ-point phonons with their ground state, 4 runs (22 atoms): from 57 s (54 k-points) to 3.2 min (250 k-points) on 16 vCPUs (AMD EPYC), summing to 9.7 min.", "Together these used 2.9 vCPU-hours."]}}